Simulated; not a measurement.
{"formula": "Lu2PdO4", "space_group": "Cmce", "property": "spin–orbit splittings at the band edges", "method": {"name": "r²SCAN with spin–orbit coupling", "program": "dft", "known_error": "In our tests on 11 semiconductors with no atom heavier than tellurium, r²SCAN's split-off energies were typically 5% under the measured ones (in Carrier and Wei, arXiv:cond-mat/0403409), while its gaps are usually too narrow, and its spin splittings have had only one test against measurement (Sakano et al., arXiv:1205.3005)."}, "notes": ["The bands, and so the gap, were made self-consistent with spin–orbit coupling, with no atom moved.", "The crystal has an inversion, which with time reversal keeps every level twofold, so no band's spins are split.", "r²SCAN puts lutetium's filled 4f level too high, so it may form the valence top here or mix into it, where a real crystal's doesn't.", "Coordinates of k are in the reciprocal axes of the conventional cell."], "caution": "The crystal's structure or ground state is in some doubt; see the notes after the results.", "values": {"r²SCAN_gap_without_the_coupling_eV": 0.75, "r²SCAN_gap_with_the_coupling_eV": 0.72, "valence_top_at": "Γ", "conduction_bottom_at": "zone-boundary point k = (1, 0, 0)", "valence_spin_splitting_meV": 0, "valence_spin_splitting_coefficient_α_eV_Å": 0, "conduction_spin_splitting_meV": 0, "conduction_spin_splitting_coefficient_α_eV_Å": 0}, "structure": {"cell": {"a": 11.615, "b": 5.503, "c": 5.499}, "sites": [["Lu", "8d", 0.3397, 0, 0], ["Pd", "4a", 0, 0, 0], ["O", "8e", 0.25, 0.2399, 0.25], ["O", "8f", 0, 0.1724, 0.6724]], "relaxed_in": "r²SCAN", "starting_structure": "a calculated one from the Materials Project"}, "ground_state": {"method": "r²SCAN", "program": "dft", "energy_above_hull_meV_per_atom": 35, "magnetic_order": "none"}, "notes_on_the_results": {"notes": ["Without the coupling, neither edge is a threefold level that lies clear of the other bands, so no split-off energy is given.", "The remaining notes are on the crystal's structure and ground state.", "In our tests on compounds of Rh, Ir, Pd, Pt or Au with oxygen or a halogen, so narrow a gap in r²SCAN was typically 45 to 65% narrower than HSE06's, which may itself be too wide."]}, "run_times": {"this_property": ["r²SCAN+SOC single point with band energies (14 atoms, 96 k-points, with a search for the band edges over many further k-points): 9 s on 16 vCPUs (AMD EPYC)."]}}